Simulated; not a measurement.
{"formula": "Y2O3", "space_group": "Ia-3", "property": "relaxed structure and ground state", "method": {"name": "revPBE", "program": "dft", "in_general": "The crystal is relaxed with density functional theory in a plane-wave PAW code, using revPBE, a GGA functional, with spin. DFT starts from a learned potential's guess (PET-MAD or PET-OMat) where that lies near the starting structure, and from the starting structure too where the guess goes far. A few collinear magnetic orders are tried wherever a moment survives, and the relaxation keeps the starting symmetry unless such an order lowers it. All this is at 0 K, for perfectly ordered crystals, without zero-point energy, spin–orbit coupling, a Hubbard U or long-range dispersion forces."}, "structure": {"cell": {"a": 10.721}, "sites": [["Y", "8a", 0, 0, 0], ["Y", "24d", 0.2828, 0, 0.25], ["O", "48e", 0.0983, 0.1408, 0.63]], "relaxed_in": "revPBE", "starting_structure": "a measured one from the Crystallography Open Database", "before_relaxation": {"space_group": "Ia-3", "cell": {"a": 10.604}, "sites": [["Y", "8a", 0, 0, 0], ["Y", "24d", 0.2824, 0, 0.25], ["O", "48e", 0.0985, 0.1405, 0.6306]]}}, "values": {"volume_Å3_per_atom": 15.4, "density_g_per_cm3": 4.87, "formation_energy_eV_per_atom": -3.425, "band_gap_eV": 4.21, "least_direct_gap_eV": 4.23, "magnetic_order": "none"}, "measured": ["Measured at 295 K: a = 10.604 Å (Ferreira et al., Journal of Synchrotron Radiation, 2005; COD 1513300). The relaxed volume is 3.4% larger. In the measured cell, the relaxed fractional coordinates put every atom within 0.01 Å of its measured place."], "notes_on_the_results": {"notes": ["Relaxed Y₂O₃: space group Ia-3, 40 atoms in the primitive cell, 15.40 Å³ per atom, 4.87 g/cm³", "Neighbours: Y1 has 6 O at 2.31 Å [YO₆ octahedron, angles 80 to 100°]. Y2 has 6 O (2 at 2.27, 2 at 2.29 and 2 at 2.36 Å). O has 4 Y at 2.27 to 2.36 Å. The shortest Y–Y distance is 3.55 Å.", "Formation energy: −3.425 eV per atom, from hcp Y (space group P6_3/mmc) and O₂ molecules.", "Magnetism: no moments survive from a start with parallel spins.", "Band gap (revPBE): 4.21 eV, indirect, from a point near k = (0.5, 0, 0) to Γ. At their nearest, the two edges' k-points lie 0.29 Å⁻¹ apart. The least direct gap is 4.23 eV, at Γ. Here k is in the reciprocal axes of the conventional cell."]}, "run_times": {"this_calculation": ["The learned potential PET-MAD, first guess at the structure, which DFT may not use (40 atoms): 13 s on 4 vCPUs (AMD EPYC).", "revPBE single point, 2 runs (40 atoms): 12 s (4×4×4 k-mesh) and 28 s (3×3×3 k-mesh, spin-polarised) on 4 vCPUs (AMD EPYC).", "revPBE relaxation (40 atoms, 3×3×3 k-mesh, 6 steps): 15 s on 16 vCPUs (AMD EPYC).", "revPBE single point with band energies, 2 runs (40 atoms, 3×3×3 k-mesh): 13 s (bands at 26 k-points) and 30 s (bands at 12 k-points) on 16 vCPUs.", "Together these used 19 vCPU-minutes."]}}